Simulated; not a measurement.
{"formula": "K2Hg2Br5", "space_group": "C2/m", "property": "Bader charges", "method": {"name": "r²SCAN+rVV10, with Bader's analysis of the density", "program": "our DFT code", "known_error": "In our tests on over 100 crystals, our DFT code's and VASP's mean charges of an element differed by 0.01 e in the median, and by about 0.3 e at most, in perchlorates, where our DFT code's match a calculation with all the electrons."}, "notes": ["Sites are numbered by element in the order of the structure's list, and are given only where an element's atoms differ by 0.05 e or more.", "A Bader charge is not an oxidation state: in a salt it's usually smaller, and in an alloy it also counts how the atoms share the space.", "Our own script averages the atoms' charges, and gives any maximum of the density on a bond between two like atoms of a non-metal or metalloid to those atoms.", "Electrons between the atoms, as in an electride, count as an atom's unless the density has a maximum there.", "The values leave out spin–orbit coupling."], "structure": {"cell": {"a": 14.918, "b": 5.623, "c": 8.201, "beta": 118.86}, "sites": [["K", "4i", 0.3877, 0, 0.7175], ["Hg", "4i", 0.1221, 0, 0.8305], ["Br", "2a", 0, 0, 0], ["Br", "4i", 0.142, 0, 0.5184], ["Br", "4i", 0.3617, 0, 0.1194]], "relaxed_in": "r²SCAN+rVV10", "starting_structure": "a calculated one from the Alexandria database"}, "values": {"mean_charges_e": {"K": 0.86, "Hg": 0.55, "Br": -0.56}, "charges_of_unlike_sites_e": {"Br1": -0.51, "Br2": -0.62, "Br3": -0.53}, "mean_basin_volumes_Å3": {"K": 22.4, "Hg": 25.8, "Br": 38.6}}, "ground_state": {"method": "r²SCAN+rVV10", "program": "our DFT code", "energy_above_hull_meV_per_atom": 103, "magnetic_order": "none"}, "notes_on_the_results": {"notes": ["The basins leave out 4% of the cell, where the density is under 0.001 electrons per bohr³."]}, "run_times": {"this_property": ["Our DFT code, r²SCAN+rVV10 single point with Bader charges (9 atoms, 288 k-points): 13 s on 16 vCPUs (Intel Xeon)."]}}